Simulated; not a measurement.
{"formula": "Sr2Mn2O4Te", "space_group": "Pnma", "property": "refractive index and optical absorption", "method": {"name": "r²SCAN by independent particles, moved to HSE06's gap, without excitons, local fields, phonons or spin–orbit coupling", "program": "dft", "known_error": "We have no test on magnets, and in our tests on 54 other crystals with direct gaps over 1.2 eV, it missed the refractive index measured below the gap by 3% on average."}, "notes": ["The onsets share the error of HSE06's gap. In our tests on 44 magnetic insulators of 3d metals, HSE06 missed the measured gap, mostly an edge of absorption, by 0.7 eV on average, and was usually too wide.", "Coordinates of k are in the reciprocal axes of the conventional cell.", "The remaining notes are on the crystal's structure and ground state.", "r²SCAN can choose the wrong magnetic order, or give one to a crystal that really has none."], "caution": "Some of these results are doubtful; see the notes after them.", "values": {"refractive_index_at_long_wavelengths": 2.19, "electronic_permittivity": 4.79, "refractive_index_at_589_nm": 2.3, "refractive_index_at_589_nm_by_polarisation": {"along a": 2.33, "along b": 2.15, "along c": 2.41}, "birefringence_at_long_wavelengths": 0.17, "birefringence_at_589_nm": 0.253, "abbe_number": null, "onset_of_direct_absorption_at_1_per_μm_eV": 3.38, "onset_above_band_gap_eV": 0.86, "onset_of_direct_absorption_at_10_per_μm_eV": 3.45, "direct_absorption_at_589_nm_per_μm": 0, "efficiency_of_an_ideal_solar_cell_0.5_μm_thick_by_direct_absorption_percent": 1.9}, "structure": {"cell": {"a": 9.604, "b": 10.443, "c": 6.35}, "sites": [["Sr", "8d", 0.1271, 0.0431, 0.2373], ["Mn", "4c", 0.1256, 0.25, 0.7363], ["Mn", "4c", 0.3795, 0.25, 0.5427], ["O", "8d", 0.0249, 0.1296, 0.9008], ["O", "8d", 0.2327, 0.1279, 0.5795], ["Te", "4c", 0.3804, 0.25, 0.0832]], "relaxed_in": "r²SCAN", "starting_structure": "a guess, made by putting other elements into another crystal's structure, and relaxing or resizing it with learned potentials"}, "ground_state": {"method": "r²SCAN", "program": "dft", "energy_above_hull_meV_per_atom": 0, "magnetic_order": "antiferromagnetic"}, "notes_on_the_results": {"notes": ["Every transition is moved up by 1.27 eV, which makes the least direct gap 2.53 eV, as in HSE06. That is also its band gap.", "The transition across r²SCAN's least direct gap, at the zone-boundary point k = (0, 0, 0.5), is forbidden or nearly so: its Kane energy 2|p|²/m is under 0.01 eV. The first transition at that point whose mean Kane energy is 1 eV or more lies 0.90 eV higher.", "Direct absorption that is under 1 per μm, but can still matter in a thick piece, begins at the least direct gap of 2.53 eV.", "Some polarisation reaches 1 per μm at 3.21 eV, and at 3.66 eV all of them do, a spread of 0.45 eV. By axis, it is first reached at 3.21 eV along a, 3.66 eV along b and 3.39 eV along c. In between, the strongest absorption falls back to 0.82 per μm, at 3.34 eV.", "Up to 10 eV, the mean ε₂, smoothed by 0.1 eV, has 5 peaks, of which the lowest in energy and the most prominent are 3.0 at 3.8 eV, 5.0 at 4.5 eV, 5.0 at 5.4 eV and 6.5 at 7.7 eV.", "The mean index rises by 0.0963 from 656 to 486 nm, for an Abbe number of 13.5, which doesn't count, since the crystal absorbs at or near those wavelengths.", "Sunlight (AM1.5G) offers 5.9 mA/cm² above the band gap of 2.53 eV, of which a film 500 nm thick on a mirror, with no reflection at its front, absorbs 0.9. With only the radiative loss of a perfect absorber with that gap, a film's efficiency would be 1.9%. That is as uncertain as the absorption near the edge.", "The shift exceeds the gap that it corrects, so the strength of the absorption near the edge is uncertain. Where that absorption is strong, the index is uncertain too, even at long wavelengths. In a magnet one shift for all transitions is crude, and those within an ion's own shell, which colour many such crystals, are missing. If p, d or f levels of Te form a band edge, spin–orbit coupling mixes them, which can brighten a weak or forbidden transition, though not one that parity forbids, and can shrink the spread between polarisations.", "The remaining notes are on the crystal's structure and ground state.", "Without a U, the gap in r²SCAN of a compound with moments on an open d shell can be several times too narrow."]}, "run_times": {"this_property": ["HSE06 single point with band energies (36 atoms, 18 k-points, bands at 7 k-points, spin-polarised): 2.0 min on 32 vCPUs (AMD EPYC).", "r²SCAN single point with independent-particle optics (36 atoms, 60 k-points, 30-point k-mesh for the optics, 386 bands, k·p interpolation between the k-points, spin-polarised): 3.3 min on 16 vCPUs (AMD EPYC).", "r²SCAN single point with independent-particle optics (36 atoms, 60 k-points, 1 k-point for the optics, 129 empty bands, spin-polarised): 1.9 min on 16 vCPUs (AMD EPYC).", "Together these used 2.4 vCPU-hours."]}}